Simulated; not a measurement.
{"formula": "C8H32N4O16P4", "space_group": "P-1", "property": "band gap", "method": {"name": "HSE06, without phonons or spin–orbit coupling, but for the values that name the coupling", "program": "dft", "known_error": "In our tests on crystals of molecules or rare-gas atoms, HSE06's gap was 2 to 4.6 eV narrower than our G₀W₀'s and 3.8 narrower than one measured band gap, though 0.3 above one edge of absorption."}, "notes": ["Coordinates of k are in the reciprocal axes of the conventional cell."], "caution": "The crystal's structure or ground state is in some doubt; see the notes after the results.", "structure": {"cell": {"a": 7.387, "b": 7.836, "c": 10.155, "alpha": 81.69, "beta": 86.05, "gamma": 68.57}, "sites": [["C", "2i", 0.0432, 0.4285, 0.1381], ["C", "2i", 0.1428, 0.8149, 0.5119], ["C", "2i", 0.1688, 0.5166, 0.0518], ["C", "2i", 0.1964, 0.981, 0.5219], ["H", "2i", -0.0107, 0.0856, 0.6706], ["H", "2i", -0.1062, 0.2439, 0.3905], ["H", "2i", 0.0559, 0.2396, 0.0083], ["H", "2i", 0.0719, 0.469, 0.8114], ["H", "2i", 0.1325, 0.3201, 0.211], ["H", "2i", 0.2639, 0.7097, 0.469], ["H", "2i", 0.137, 0.7173, 0.8871], ["H", "2i", 0.0776, 0.2412, 0.5781], ["H", "2i", 0.2292, 0.586, 0.1122], ["H", "2i", 0.3176, 0.9424, 0.5887], ["H", "2i", 0.2874, 0.4142, 1.0036], ["H", "2i", 0.235, 1.0386, 0.4245], ["H", "2i", 0.2742, 0.3872, 0.485], ["H", "2i", 0.3147, 0.3273, 0.6354], ["H", "2i", 0.424, 0.5345, 0.3147], ["H", "2i", 0.4962, 0.3327, 0.2857], ["P", "2i", 0.358, 0.8968, 0.1785], ["P", "2i", 0.3457, 0.9373, 0.8854], ["O", "2i", 0.1453, 0.9866, 0.2005], ["O", "2i", 0.2055, 0.1284, 0.8889], ["O", "2i", 0.2088, 0.373, 0.5713], ["O", "2i", 0.3052, 0.8052, 0.8102], ["O", "2i", 0.3958, 0.4204, 0.3355], ["O", "2i", 0.4033, 0.8299, 0.0332], ["O", "2i", 0.4727, 0.7357, 0.2733], ["O", "2i", 0.4452, 0.0596, 0.1701], ["N", "2i", 0.05, 0.656, 0.9457], ["N", "2i", 0.0293, 0.1302, 0.5748]], "relaxed_in": "r²SCAN+rVV10", "starting_structure": "a measured one from the Crystallography Open Database"}, "values": {"band_gap_eV": 7.47, "gap_type": "indirect", "valence_top_at": "zone-boundary point k = (0.5, 0, 0.5)", "conduction_bottom_at": "Γ", "least_direct_gap_eV": 7.51, "least_direct_gap_at": "Γ", "band_gap_with_spin_orbit_eV": 7.47}, "ground_state": {"method": "r²SCAN+rVV10", "program": "dft", "energy_above_hull_meV_per_atom": 93, "band_gap_eV": 6.2, "magnetic_order": "none"}, "notes_on_the_results": {"notes": ["Spin–orbit coupling doesn't change the gap in r²SCAN on this structure, and so is taken not to change HSE06's.", "The remaining notes are on the crystal's structure and ground state.", "The crystal's relaxation moved far from the starting structure.", "Its volume ends 7% smaller than in the measured structure from which it began. The calculation leaves out thermal and zero-point expansion."]}, "run_times": {"this_property": ["HSE06 single point with band energies (64 atoms, 12 k-points, bands at 6 k-points): 31 s on 16 vCPUs (AMD EPYC).", "r²SCAN single point, 2 runs (64 atoms): 7 s (18 k-points) and 19 s (75 k-points) on 16 vCPUs (AMD EPYC).", "r²SCAN single point with band energies, 2 runs (64 atoms, 18 k-points): 8 s (bands at 29 k-points) and 40 s (bands at 88 k-points) on 16 vCPUs.", "r²SCAN+SOC single point with band energies (64 atoms, 18 k-points, with a search for the band edges over many further k-points): 28 s on 16 vCPUs (AMD EPYC).", "Together these used 35 vCPU-minutes.", "Of these, the runs added for a study of the band edges with spin–orbit coupling (methods run: r²SCAN, r²SCAN+SOC) used 27 vCPU-minutes.", "A calculation may also rest on runs that weren't added for it."]}}